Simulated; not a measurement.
{"formula": "Ni6ZnP3", "space_group": "Cmc2_1", "property": "orbital make-up of the electronic states", "method": {"name": "r²SCAN, with Löwdin's projections of the states", "program": "our DFT code", "known_error": "In our tests on 61 crystals, our DFT code and VASP agreed within 0.05 eV on a centre and 1 point on a share nine times in ten, but another choice of orbitals often changes a share by 10 to 60% of itself, and typically moves a centre by 0.1 eV, or by 0.3 for an early metal's d and 0.7 for a metal's p."}, "notes": ["Our DFT code projects the states on free atoms' orbitals, made orthogonal by Löwdin's method, and our own script averages over energy, so counts and shares are approximate.", "A shell's centre is the mean energy of the middle 80% of its filled states, over all its element's atoms, and its marks are the means around their 10% and 90% points. Its count includes its share of the bonds, so a formally empty shell has one too.", "In our tests against measurement (in arXiv:1505.05245 and arXiv:2007.11150), r²SCAN put the d states of Zn and Cd 1.6 to 3.2 eV too high.", "Energies are from the Fermi level, and states are counted down to −12 eV, or −17 for Zn 3d and P 3p. A shell may have gaps between its marks, so its centre is a mean and needn't be a level. Weight in a distant band can pull a mark far out, and the centre too.", "Densities of states are of both spins, and are converged to about 5%, except beside narrow peaks and in dips. Those at the Fermi level are averaged over about 0.1 eV, so beside a steep edge they take in its tail.", "The rest of the states lies in shells that aren't named, such as most elements' outer s, or in no orbital, as between the atoms. Most metals' empty p shells aren't projected on, so their neighbours' counts and shares take in part of that weight."], "structure": {"cell": {"a": 7.992, "b": 10.575, "c": 5.594}, "sites": [["Ni", "4a", 0, 0.0196, 0], ["Ni", "4a", 0, 0.2569, 0.1393], ["Ni", "8b", 0.1782, 0.4662, 0.0834], ["Ni", "8b", 0.226, 0.2961, 0.4508], ["Zn", "4a", 0, 0.2008, 0.7103], ["P", "4a", 0, 0.4142, 0.3854], ["P", "8b", 0.1764, 0.112, 0.2831]], "relaxed_in": "r²SCAN", "starting_structure": "a calculated one from the Alexandria database"}, "values": {"filled_shells": {"Ni 3d": {"electrons_per_atom": 8.9, "centre_eV": -2.48, "lower_mark_eV": -4.7, "upper_mark_eV": -1.1}, "Zn 3d": {"electrons_per_atom": 10.0, "centre_eV": -7.49, "lower_mark_eV": -7.8, "upper_mark_eV": -6.9}, "P 3p": {"electrons_per_atom": 3.9, "centre_eV": -5.61, "lower_mark_eV": -7.9, "upper_mark_eV": -1.9}}, "states_at_the_fermi_level_per_eV_per_atom": 0.36, "mean_states_per_eV_per_atom_in_ranges_from_the_fermi_level": {"−1.5 to 0 eV": 0.8, "−0.3 to 0 eV": 0.45, "0 to 0.3 eV": 0.29, "0 to 1.5 eV": 0.37}, "shares_at_the_fermi_level_percent": {"Ni 3d": 63, "P 3p": 22, "the rest": 15}, "states_at_the_fermi_level_per_eV_per_atom_of_its_element": {"Ni 3d": 0.38, "Zn 3d": 0.006, "P 3p": 0.27}}, "ground_state": {"method": "r²SCAN", "program": "our DFT code", "energy_above_hull_meV_per_atom": 64, "magnetic_order": "none"}, "notes_on_the_results": {"notes": ["Within 1.5 eV of the Fermi level the density of states, per eV and atom and averaged over about 0.1 eV, is highest (2.17) at the lower end of that range. Within 1.5 eV of the Fermi level it is lowest (0.27) at +0.15 eV."]}, "run_times": {"this_property": ["Our DFT code, r²SCAN single point with density of states (20 atoms, 252 k-points, 1,452-point k-mesh for the density of states): 5.0 min on 16 vCPUs (Intel Xeon)."]}}